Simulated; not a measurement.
{"what": "The passage of one F atom through monolayer h-BN with a four-atom hole (one B and its three neighbours).", "series": ["Non-metal atoms through monolayer h-BN with a four-atom hole (one B and its three neighbours) (the atom changes)", "F atoms through openings in monolayer h-BN (the opening changes)"], "method": "Plane-wave PAW DFT in VASP 6.6.1, with Gaussian smearing of 0.01 eV, and a correction of the energy for the cell's dipole. Structures, and every value that names no other method, are from r²SCAN+rVV10 on Γ alone, at its own lattice constant. Structures, paths and vibrations are on quicker settings (450 eV, coarser grids and softer datasets), and the values under energies are single points at 500 eV. At each minimum and top the next lower total moment was tried too. So was the next higher, if the free guest and the empty sheet have that much, if moments were opposed, or if the gap for turning a spin was under 1.2 eV. Where a low-lying state had two or more unpaired electrons on separate atoms, one start with those opposed was tried as well. The values of HSE06+D3(BJ), rev-vdW-DF2, RPBE+D3(0) are single points at those structures, from r²SCAN+rVV10's lowest spin state and any of another total within 0.4 eV, and not their own minima or saddles. D3 is added by the library dftd3, with no three-body term. The periodic cell is neutral, with one guest, and the sheet free-standing, with no substrate or field. Spin is collinear, with no spin–orbit coupling. Energies are static, with no zero-point or thermal terms, except where they say so.", "search": "The learned potential PET-MAD-S 1.6 proposed the structures: it dropped the atom on up to ten spots of each face (or of one, where they're alike) and put it at 16 random places in the sheet, all within 3.1 Å of the defect's middle. The minima and tops given here were then relaxed in r²SCAN+rVV10, with every atom free and the cell fixed, by our own optimiser. A hop's images were roughly relaxed across it, each with a spring to its proposed place, and its saddle was then converged with no spring. A saddle's order was tested only in the guest's own vibrations. The atom was also dropped into the widest channel in r²SCAN+rVV10 itself, and straight over the potential's best landing if that lay within the sheet and no other drop had reached it. The potential disfavours an unbonded atom, so DFT also tried it in the widest straight channel, which promised no lower way. The path is the lowest over all those hops, which may be joined through copies by symmetry. Hops that looked far lower than the highest weren't climbed. No path was tried on which the atom stays behind in place of one of the sheet's, or carries one away, so a lower route may exist.", "lab_check": "This kind missed its only measured barrier: r²SCAN+rVV10 gives 4.2 eV for H through flat graphene, four times the 1.0 eV that one lab infers for it (Sun et al., arXiv:1912.09220), perhaps of another process. H's binding to graphene is within 3% of a value inferred from its lifetime on graphite, and Si's bond in graphene's vacancy within 4% of its imaged length. Six of seven observed sites or moments are right. The exception is H on h-BN, which is seen on B in a thin film, and here rests unbonded. Nothing is checked for the chalcogenides, or for a barrier at a defect.", "known_errors": "The search can miss a lower path or minimum. Two random cases that were searched again, harder and from another seed, gave the same within 1 meV, which is too few to say how often. The cell's size is still untested for atoms. The other functionals are at the main one's lattice constant, so part of their spread is strain. In graphene and h-BN, RPBE gains about 0.8 eV for each Å by which the sheet's bonds lengthen in all, which can be most of a low barrier, and rev-vdW-DF2 a third of that. ", "definitions": "A minimum counts if the guest has pulled none of the sheet's atoms from its place and lies within 3.9 Å of the defect's axis, or else only where no other was found. A landing is the lowest such one that an atom dropped from that side relaxed into, which can lie within the sheet, or any lower one on the paths at over 0.5 Å from the middle on that side, if the way from there has the same top. A barrier is the path's top over that landing, so it leaves out the energy to get away again afterwards. The binding energy is the free atom's and the empty sheet's, less that of the deepest minimum that counts, which needn't lie on the path. A height is over the sheet's middle plane, as that lies about the atom. ", "empty_sheet": {"cell": "B35N33", "lattice_constant_A": 2.498, "faces_are_alike": true, "widest_straight_channel_radius_to_the_nuclei_A": 2.34, "buckling_A": 0.0, "cell_moment_muB": 0, "gap_between_the_cells_levels_at_Γ_eV": {"r²SCAN+rVV10": 4.22, "HSE06+D3(BJ)": 4.97}, "about": "It was relaxed from the lowest form that an earlier search, in our DFT code, had found from starts near the plain cut. One whose atoms have hopped to other sites could be lower.", "largest_move_as_the_opening_relaxed_A": 0.27}, "free_atom_moment_muB": {"r²SCAN+rVV10": 1.0, "HSE06+D3(BJ)": 1.0, "rev-vdW-DF2": 1.0, "RPBE+D3(0)": 1.0}, "outcome": "There is no barrier to give, as no path gave a reliable top. The roughly relaxed images of a path with no reliable top rise to about 0.3 eV over the upper landing, in r²SCAN+rVV10 on the quicker settings, though they may have skipped a higher point, or lie over a lower way.", "energies": {"binding_energy_eV": {"r²SCAN+rVV10": 4.25, "HSE06+D3(BJ)": 4.05, "rev-vdW-DF2": 4.14, "RPBE+D3(0)": 3.76}, "deepest_minimum_over_half_a_molecule_of_F₂_eV": {"r²SCAN+rVV10": -3.4, "HSE06+D3(BJ)": -3.29, "rev-vdW-DF2": -2.97, "RPBE+D3(0)": -2.78}, "deepest_minimum_over_an_adatom_on_the_perfect_sheet_eV": {"r²SCAN+rVV10": -2.62, "HSE06+D3(BJ)": -2.96, "rev-vdW-DF2": -2.06, "RPBE+D3(0)": -1.96}}, "agreement": {"binding_energy": "The 4 functionals span 0.49 eV (12% of r²SCAN+rVV10's value), and agree on the sign."}, "landing_from_above": {"height_A": 1.34, "nearest_neighbours_A": {"B": [1.37]}, "moment_in_the_guest's_paw_sphere_muB": 0.04, "guest_bader_charge_e": -0.87, "largest_move_of_a_sheet_atom_A": 0.62, "sheet_bonds_opened": ["B–B from 2.00 to 2.67 Å"], "cell_moment_muB": {"r²SCAN+rVV10": 1.0, "HSE06+D3(BJ)": 1.0, "rev-vdW-DF2": 1.0, "RPBE+D3(0)": 1.0}, "gap_between_the_cells_levels_at_Γ_eV": {"r²SCAN+rVV10": 2.47, "HSE06+D3(BJ)": 3.18}}, "held_in_the_widest_channel": {"about": "In r²SCAN+rVV10 on the quicker settings, with the atom held at the height at which that is narrowest, and all else roughly relaxed on a spring. It needn't be a minimum or a saddle.", "over_the_free_atom_eV": -1.31}, "path": {"about": "From above to below, in r²SCAN+rVV10 on the quicker settings. Energies count from the landing from above, and the images' include the smearing's entropy. Images are only roughly relaxed, on springs, and can lie a few per cent over a saddle. Of two humps in a hop that mirror each other only one was climbed.", "steps": [{"minimum_eV": 0.0, "height_A": 1.34, "nearest_neighbours_A": {"B": [1.37]}}, {"hop": "it gave no reliable top"}, {"minimum_eV": 0.0, "height_A": -1.34, "nearest_neighbours_A": {"B": [1.37]}}], "crosses_this_far_from_the_axis_A": 1.5}, "structures": {"about": "Cartesian positions in Å, from r²SCAN+rVV10, of the guest and then of 24 of the sheet's atoms about its way.", "cell": [[14.99, 0.0, 0.0], [-7.495, 12.982, 0.0], [0.0, 0.0, 14.0]], "empty": ["B -1.00 2.12 0.00", "N -1.22 3.57 0.00", "B 1.34 -1.93 0.00", "N 2.48 -2.84 0.00", "B 2.34 -0.20 0.00", "N 3.70 -0.73 0.00", "B 1.00 2.12 0.00", "N 2.26 1.31 0.00", "N 1.22 3.57 0.00", "B 3.75 -2.17 0.00", "B -4.95 -0.01 0.00", "N -3.70 -0.73 0.00", "N -4.92 1.43 0.00", "B -2.48 -4.29 0.00", "N -1.22 -4.98 0.00", "B -3.75 -2.17 0.00", "N -2.48 -2.84 0.00", "B -2.34 -0.20 0.00", "B -3.61 2.08 0.00", "N -2.26 1.30 0.00", "B 0.00 -4.17 0.00", "N 1.22 -4.98 0.00", "B -1.34 -1.93 0.00", "N 0.00 -2.61 0.00"], "landing_from_above": ["F -1.19 -1.19 1.48", "B -1.03 2.18 -0.09", "N -1.23 3.61 -0.05", "B 1.37 -1.99 0.09", "N 2.51 -2.87 -0.01", "B 2.33 -0.22 0.04", "N 3.70 -0.74 0.01", "B 0.98 2.13 -0.03", "N 2.24 1.29 0.00", "N 1.21 3.57 -0.02", "B 3.77 -2.18 -0.01", "B -4.97 0.01 -0.04", "N -3.71 -0.70 -0.05", "N -4.95 1.45 -0.08", "B -2.48 -4.31 0.12", "N -1.22 -5.01 0.07", "B -3.71 -2.15 0.10", "N -2.46 -2.86 0.25", "B -2.48 0.02 -0.23", "B -3.66 2.16 -0.09", "N -2.34 1.44 -0.13", "B 0.04 -4.25 0.05", "N 1.25 -5.02 -0.03", "B -1.20 -2.19 0.54", "N 0.08 -2.75 0.16"]}, "run_times": ["r²SCAN+rVV10 relaxations of the perfect sheet's unit in VASP, at eight lattice constants (2 atoms): 412 s on 8 vCPUs (AMD EPYC).", "r²SCAN+rVV10 relaxation in VASP, with any trials of other spin states, 7 runs (68 to 69 atoms): 303 to 6,597 s each on 16 vCPUs (AMD EPYC, Intel Xeon).", "a search for resting places and paths, by the learned potential PET-MAD-S 1.6 (69 atoms): 130 s on 8 vCPUs (AMD EPYC).", "r²SCAN+rVV10 relaxation of one image across its path, in VASP, 25 runs (69 atoms): 366 to 3,493 s each on 16 vCPUs (AMD EPYC, Intel Xeon).", "r²SCAN+rVV10 search for a saddle in VASP, which didn't settle, 4 runs (69 atoms): 2,580 to 13,161 s each on 16 vCPUs (AMD EPYC, Intel Xeon).", "single points in VASP, with any trials of other spin states, by r²SCAN+rVV10, rev-vdW-DF2, RPBE+D3(0), 2 runs (68 to 69 atoms): 422 to 1,275 s each on 16 vCPUs (AMD EPYC, Intel Xeon).", "single points in VASP, with any trials of other spin states, by r²SCAN+rVV10, HSE06+D3(BJ), 2 runs (68 to 69 atoms): 208 to 992 s each on 32 vCPUs (AMD EPYC).", "single points in VASP, with any trials of other spin states, by r²SCAN+rVV10, rev-vdW-DF2, RPBE+D3(0), 2 runs (1 to 2 atoms): 164 to 590 s each on 8 vCPUs (AMD EPYC).", "single points in VASP, with any trials of other spin states, by r²SCAN+rVV10, HSE06+D3(BJ), 2 runs (1 to 2 atoms): 159 to 284 s each on 8 vCPUs (AMD EPYC).", "single points in VASP, with any trials of other spin states, by r²SCAN+rVV10 (1 atoms): 207 s on 8 vCPUs (AMD EPYC).", "r²SCAN+rVV10 relaxation in VASP, with any trials of other spin states (2 atoms): 161 s on 8 vCPUs (Intel Xeon)."]}